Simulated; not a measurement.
{"material": "amorphous SiO₂/largely crystalline HfO₂ with an oxide layer of 75% Pb and 25% Sc", "family": "dipole layers between amorphous silica and largely crystalline hafnia", "design": {"dopant": "Sc", "codopant": "Pb", "share": 75}, "added_cations_1e14_per_cm2": {"Pb": 5.44, "Sc": 1.81}, "method": "Learned potentials made this structure. NEP89 quenched the two films, and PET-MAD relaxed them, and then, with every mass set to 25 u, melted the middle of the stack at 5000 K, held it at 3200 K for 4.5 ps, cooled it to 1400 K in 9 ps and then to 100 K, and relaxed it. r²SCAN at 500 eV (PAW, Γ point, dipole correction) then relaxed it for up to 12 steps, towards 0.12 eV/Å. Atoms tagged 0 stayed where the potentials put them, and those tagged 2 moved as one body. The undoped stacks' and crystalline oxides' values were calculated beforehand in the DFT code, with the same PAW files. A threshold shift is the vacuum step of a blank, which is the same stack with a layer of HfO₂, less this stack's.", "check_against_measurements": "This method missed its check: for six elements, differences between mean shifts were 0.32 V off, where 0.25 was allowed and predicting no change gives 0.44. That supports a large change's direction, and not its size. The other quantities are unchecked. No measured shift was compared for Pb. Measured with Sc alone, in other stacks: −0.05 V for a whole film of its oxide, with fixed charge taken out (Adachi et al., ECS Transactions 11(4), 157, 2007).", "limits": "There is no silicon channel, gate metal or fixed charge, and the layer was put at the interface by hand. The potentials have no explicit long-range electrostatics. PET-MAD's energies favour large dipoles more than r²SCAN's do, so it probably exaggerates differences between layers. The slab's free faces can set its gap. The melt's height is fixed by an assumed volume for each oxide, which the added thickness mostly repeats.", "note": "This is one small glass. Its step scatters from glass to glass by 0.6 to 1.2 V, depending on the layer, so only the mean of many is a prediction. A state's shares are as the DFT code divides it among the atoms, and another division would give other shares.", "zero_of_the_shifts": "The blank only adds HfO₂ to HfO₂, which should shift nothing, yet its vacuum step lies 0.26 ± 0.05 V from that of the stack with no layer, for an unknown cause. So the zero of these shifts is unsure by about that much, and those from the blank were mostly more negative than the measured ones.", "threshold_shift_of_all_cells_V": {"mean": -0.781, "standard_error": 0.069, "cells": 127, "mean_from_the_stack_with_no_layer": -0.507}, "r2SCAN": {"vacuum_step_hafnia_less_silica_eV": -1.551, "slab_gap_eV": 3.376, "highest_filled_state_shares": {"O": 0.69, "Si": 0.03, "Hf": 0.02, "Pb": 0.26, "Sc": 0.01}, "lowest_empty_state_shares": {"O": 0.4, "Si": 0.01, "Hf": 0.07, "Pb": 0.46, "Sc": 0.06}, "threshold_shift_V": 0.128, "largest_force_left_eV_per_angstrom": 0.086, "dopants": {"Pb": {"effective_coordination_number": 3.57, "oxygen_bond_angstrom": 2.36, "share_of_its_oxygens_on_Si": 0.55, "share_of_its_oxygens_on_Hf": 0.5}, "Sc": {"effective_coordination_number": 5.45, "oxygen_bond_angstrom": 2.116, "share_of_its_oxygens_on_Si": 0.25, "share_of_its_oxygens_on_Hf": 0.75}}, "Si_O_Si_bridges": 42, "oxygens_on_one_Si": 12, "O_O_bonds": 0}, "structure_from_the_learned_potentials": {"cell_angstrom": [10.5, 10.5, 30.0], "elements": "O O Si O O O O O O Si Si O Si Si Si O O O Si O O O Si O O O Si Si O O Si O O O Si O Si O O Si O O O O O Si O Si O Si Si O O Si Si Si O O O O O Si O O O O Si Si O O O O Hf Hf O Hf O O Hf O Hf O O Hf Hf O Hf O Hf O O O O O O Hf O O O O O Hf O Hf O O Hf Hf O O Hf O O O O O O O O O Hf O O O O Hf O O Hf Hf Hf O O Hf O Hf Hf O O O O O Hf O O O O O Pb Pb Pb O O Pb Pb Pb Sc Sc O O O", "tags": "10000100011111010100010000011110100100011101110110011100100100010010101011121212111122212122221111112211112121212221212212112212111122222222112211111111111111111", "positions_angstrom": [[5.469, 4.535, 10.452], [2.27, 1.735, 8.669], [4.449, 5.534, 6.472], [8.019, 7.15, 5.479], [8.524, 3.012, 6.704], [9.947, 5.234, 10.752], [5.318, 6.712, 5.731], [0.569, 9.319, 8.919], [6.514, 10.289, 7.969], [2.789, 0.758, 9.874], [5.704, 7.389, 16.187], [5.794, 8.746, 9.99], [0.418, 3.561, 13.642], [1.583, 0.791, 12.712], [6.81, 8.898, 8.787], [5.61, 1.758, 12.675], [5.598, 1.404, 6.106], [8.336, 9.058, 9.414], [6.651, 0.181, 6.371], [6.735, 7.722, 7.677], [9.37, 0.597, 8.123], [3.105, 1.307, 13.101], [8.494, 4.187, 7.816], [1.124, 5.967, 8.595], [9.398, 8.479, 7.17], [2.342, 7.92, 7.448], [1.857, 1.486, 7.082], [8.864, 4.391, 11.708], [4.126, 1.305, 10.594], [0.098, 1.499, 17.205], [5.626, 4.815, 14.699], [7.057, 4.287, 8.517], [2.856, 6.047, 11.321], [2.818, 5.676, 6.378], [5.484, 4.293, 8.861], [1.507, 4.498, 12.923], [4.62, 2.615, 6.604], [8.17, 0.663, 5.934], [8.886, 5.684, 7.4], [5.43, 8.482, 11.576], [1.281, 9.96, 13.525], [6.558, 6.525, 17.253], [1.88, 10.378, 6.85], [5.565, 6.886, 11.767], [9.486, 4.213, 13.228], [0.31, 4.679, 9.496], [4.791, 5.529, 8.067], [2.381, 4.558, 11.546], [6.429, 9.404, 12.476], [1.972, 9.331, 8.083], [1.638, 6.504, 7.128], [7.669, 5.471, 11.692], [0.564, 2.013, 13.124], [6.068, 5.377, 11.736], [9.27, 1.555, 6.8], [6.573, 7.714, 6.057], [3.921, 8.922, 11.952], [0.367, 1.914, 6.523], [4.869, 4.063, 5.872], [8.392, 2.942, 11.254], [4.868, 2.918, 8.206], [9.285, 6.987, 6.518], [3.149, 9.836, 9.075], [5.733, 4.588, 13.11], [9.59, 3.572, 8.844], [6.321, 9.27, 5.585], [4.148, 2.046, 12.076], [9.541, 9.507, 8.426], [1.661, 0.592, 11.055], [3.066, 2.214, 6.284], [1.566, 3.947, 10.224], [0.346, 6.641, 6.126], [4.704, 4.952, 20.171], [8.222, 4.335, 20.308], [1.21, 4.161, 18.534], [3.12, 0.691, 22.984], [6.349, 0.408, 20.878], [8.37, 9.782, 22.505], [5.025, 1.836, 20.236], [6.619, 7.377, 24.518], [8.514, 9.581, 20.273], [3.497, 3.215, 20.49], [6.619, 5.743, 20.842], [9.729, 1.849, 19.064], [10.12, 5.938, 22.995], [3.116, 4.564, 24.468], [8.373, 3.274, 24.091], [4.832, 7.074, 19.557], [4.871, 8.525, 24.089], [6.851, 8.387, 20.803], [1.371, 7.054, 22.702], [4.868, 1.809, 22.698], [4.87, 7.056, 22.7], [3.118, 9.815, 24.452], [7.822, 8.743, 18.508], [4.936, 9.011, 20.642], [2.817, 5.672, 20.826], [10.424, 8.645, 20.168], [3.003, 1.97, 16.544], [2.816, 8.509, 20.453], [10.118, 7.376, 24.518], [3.12, 5.938, 22.995], [4.563, 4.476, 18.236], [1.464, 3.7, 20.465], [5.028, 9.538, 18.705], [10.008, 0.508, 20.776], [6.619, 5.941, 22.992], [1.371, 2.957, 16.946], [10.124, 2.124, 24.511], [4.105, 7.472, 16.63], [8.37, 8.528, 24.09], [6.129, 1.068, 16.027], [8.375, 4.533, 22.512], [1.374, 1.808, 22.693], [1.365, 9.78, 22.504], [9.925, 3.187, 20.627], [6.622, 9.82, 24.461], [3.424, 0.466, 20.846], [4.875, 9.781, 22.506], [10.125, 4.566, 24.469], [1.216, 7.064, 20.255], [3.12, 2.121, 24.518], [8.485, 3.309, 18.484], [10.37, 5.738, 20.89], [4.866, 4.53, 22.512], [4.869, 3.274, 24.093], [8.438, 5.826, 19.016], [6.62, 4.567, 24.463], [1.532, 10.299, 20.193], [6.923, 7.075, 19.159], [6.532, 10.42, 17.619], [1.831, 6.958, 18.412], [8.368, 7.057, 22.701], [10.122, 0.689, 22.985], [6.62, 2.127, 24.514], [1.37, 8.524, 24.089], [6.62, 0.691, 22.986], [3.122, 7.374, 24.521], [10.119, 9.818, 24.46], [8.371, 1.808, 22.698], [5.743, 6.461, 14.852], [1.985, 9.824, 18.303], [1.373, 3.273, 24.091], [1.37, 4.529, 22.51], [4.254, 4.174, 15.283], [6.656, 4.005, 15.698], [1.341, 1.77, 19.599], [3.574, 3.506, 11.823], [1.949, 8.021, 11.697], [5.152, 10.271, 14.134], [1.707, 10.466, 16.067], [6.304, 3.37, 20.379], [6.234, 8.912, 16.123], [3.032, 5.468, 16.824], [7.158, 1.162, 11.093], [8.46, 4.894, 16.75], [3.298, 8.284, 18.341], [5.093, 2.715, 16.646], [5.435, 1.592, 18.355], [8.194, 0.574, 18.844], [0.602, 3.648, 15.259]]}, "structure_after_r2SCAN": {"cell_angstrom": [10.5, 10.5, 30.0], "elements": "O O Si O O O O O O Si Si O Si Si Si O O O Si O O O Si O O O Si Si O O Si O O O Si O Si O O Si O O O O O Si O Si O Si Si O O Si Si Si O O O O O Si O O O O Si Si O O O O Hf Hf O Hf O O Hf O Hf O O Hf Hf O Hf O Hf O O O O O O Hf O O O O O Hf O Hf O O Hf Hf O O Hf O O O O O O O O O Hf O O O O Hf O O Hf Hf Hf O O Hf O Hf Hf O O O O O Hf O O O O O Pb Pb Pb O O Pb Pb Pb Sc Sc O O O", "tags": "10000100011111010100010000011110100100011101110110011100100100010010101011121212111122212122221111112211112121212221212212112212111122222222112211111111111111111", "positions_angstrom": [[5.44, 4.522, 10.437], [2.27, 1.735, 8.669], [4.449, 5.534, 6.472], [8.019, 7.15, 5.479], [8.524, 3.012, 6.704], [9.843, 5.285, 10.706], [5.318, 6.712, 5.731], [0.569, 9.319, 8.919], [6.514, 10.289, 7.969], [2.776, 0.753, 9.859], [5.044, 7.292, 15.964], [5.768, 8.723, 9.96], [0.244, 3.463, 13.639], [1.474, 0.805, 12.616], [6.81, 8.898, 8.787], [5.49, 1.771, 12.7], [5.598, 1.404, 6.106], [8.334, 9.057, 9.415], [6.651, 0.181, 6.371], [6.735, 7.722, 7.677], [9.37, 0.597, 8.123], [2.95, 1.39, 13.035], [8.494, 4.187, 7.816], [1.124, 5.967, 8.595], [9.398, 8.479, 7.17], [2.342, 7.92, 7.448], [1.857, 1.486, 7.082], [8.75, 4.443, 11.658], [4.091, 1.31, 10.598], [-0.631, 1.381, 16.926], [5.181, 4.704, 14.562], [7.057, 4.287, 8.517], [2.666, 6.06, 11.461], [2.818, 5.676, 6.378], [5.484, 4.293, 8.861], [1.413, 4.357, 12.992], [4.62, 2.615, 6.604], [8.17, 0.663, 5.934], [8.886, 5.684, 7.4], [5.316, 8.457, 11.518], [1.218, 9.929, 13.373], [5.822, 6.402, 17.053], [1.88, 10.378, 6.85], [5.405, 6.86, 11.721], [9.371, 4.192, 13.165], [0.26, 4.699, 9.497], [4.791, 5.529, 8.067], [2.258, 4.547, 11.61], [6.259, 9.361, 12.476], [1.972, 9.331, 8.083], [1.638, 6.504, 7.128], [7.583, 5.555, 11.716], [0.36, 1.925, 13.06], [5.983, 5.382, 11.721], [9.27, 1.555, 6.8], [6.573, 7.714, 6.057], [3.79, 8.916, 11.806], [0.367, 1.914, 6.523], [4.869, 4.063, 5.872], [8.213, 3.03, 11.161], [4.868, 2.918, 8.206], [9.285, 6.987, 6.518], [3.149, 9.836, 9.075], [5.644, 4.514, 13.037], [9.59, 3.572, 8.844], [6.321, 9.27, 5.585], [4.061, 2.092, 12.056], [9.541, 9.507, 8.426], [1.587, 0.61, 10.978], [3.066, 2.214, 6.284], [1.462, 3.95, 10.277], [0.346, 6.641, 6.126], [4.003, 4.767, 19.853], [7.51, 4.131, 20.046], [0.654, 4.13, 18.324], [2.442, 0.491, 22.711], [5.656, 0.244, 20.628], [7.692, 9.583, 22.232], [4.316, 1.655, 20.0], [5.941, 7.178, 24.245], [7.874, 9.37, 20.027], [2.793, 3.048, 20.224], [5.941, 5.553, 20.572], [9.015, 1.665, 18.784], [9.442, 5.739, 22.722], [2.438, 4.365, 24.196], [7.695, 3.074, 23.818], [4.151, 6.882, 19.308], [4.193, 8.326, 23.816], [6.182, 8.211, 20.55], [0.693, 6.855, 22.43], [4.191, 1.61, 22.425], [4.192, 6.857, 22.427], [2.44, 9.615, 24.179], [7.229, 8.531, 18.286], [4.259, 8.791, 20.377], [2.14, 5.504, 20.561], [9.79, 8.465, 19.892], [2.448, 1.677, 16.368], [2.123, 8.336, 20.153], [9.44, 7.177, 24.245], [2.442, 5.738, 22.722], [3.825, 4.253, 17.933], [0.761, 3.578, 20.217], [4.372, 9.338, 18.465], [9.376, 0.337, 20.492], [5.941, 5.741, 22.719], [0.898, 2.626, 17.022], [9.446, 1.924, 24.238], [3.436, 7.425, 16.305], [7.692, 8.329, 23.817], [5.666, 0.987, 15.873], [7.697, 4.333, 22.239], [0.696, 1.609, 22.42], [0.688, 9.58, 22.232], [9.24, 3.0, 20.343], [5.944, 9.621, 24.188], [2.71, 0.297, 20.586], [4.197, 9.582, 22.233], [9.447, 4.367, 24.196], [0.574, 6.866, 19.922], [2.442, 1.921, 24.245], [7.768, 3.112, 18.23], [9.74, 5.535, 20.61], [4.188, 4.331, 22.239], [4.191, 3.074, 23.82], [7.772, 5.626, 18.766], [5.942, 4.368, 24.19], [0.865, 10.113, 19.894], [6.264, 6.896, 18.912], [5.893, 10.274, 17.419], [1.181, 6.816, 18.082], [7.691, 6.858, 22.428], [9.444, 0.49, 22.712], [5.942, 1.927, 24.241], [0.692, 8.324, 23.816], [5.942, 0.492, 22.713], [2.444, 7.175, 24.248], [9.441, 9.619, 24.187], [7.693, 1.609, 22.425], [5.129, 6.353, 14.648], [1.332, 9.687, 18.027], [0.695, 3.073, 23.818], [0.692, 4.329, 22.237], [3.786, 3.986, 14.976], [6.13, 3.937, 15.661], [0.669, 1.664, 19.169], [3.513, 3.552, 11.765], [1.796, 8.054, 11.544], [4.773, 10.181, 13.99], [0.853, 10.27, 15.766], [5.59, 3.198, 20.09], [5.647, 8.788, 15.931], [2.36, 5.336, 16.367], [7.081, 1.164, 11.192], [8.003, 4.713, 16.578], [2.64, 8.14, 18.028], [4.522, 2.592, 16.451], [4.737, 1.39, 18.132], [7.513, 0.376, 18.634], [0.323, 3.471, 15.263]]}, "run_times": ["melt and quench of 2 cells with the learned potential PET-MAD, 64 runs (161 atoms): 2,574 to 8,389 s each on 4 vCPUs (AMD EPYC, Intel Xeon).", "r²SCAN relaxation, 128 runs (161 atoms): 114 to 1,259 s each on 16 vCPUs (AMD EPYC, Intel Xeon).", "HSE06 single point, 4 runs (161 atoms): 429 to 962 s each on 16 vCPUs (AMD EPYC, Intel Xeon)."]}